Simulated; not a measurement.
{"formula": "CaFe3Si2", "space_group": "P6/mmm", "property": "optical response and colour of a metal", "method": {"name": "r²SCAN", "program": "dft", "known_error": "In our tests on 21 metals, its reflectance near 633 nm missed the measured one by 4 percentage points in the median, but by 19 to 28 in copper, TiN and AuAl₂, and in an earlier test by 38 in VN."}, "notes": ["The spectrum is that of independent particles, without local fields or spin–orbit coupling. The free electrons' damping isn't calculated, but taken as 0.1 eV. The transitions between bands are smeared by 0.1 eV, and their lifetimes, which would smooth peaks and dips, are left out.", "A reflectance is a flat surface's at normal incidence, and the colour is that of its mirror reflection in daylight. They and ε are means over polarisations. The film is free-standing and has that mean ε, and the sunlight is AM1.5G. The sphere is far smaller than the wavelength, and a value for a range is a mean over photon energy. The dip is the lowest clear local minimum from 390 to 750 nm, and its place is only rough.", "These are the figures of the magnetic order that is given, and can change much with that order. The plasma energy and colour can be far off if the moments are false.", "The lowest plasmon is taken as the first energy at which ε₁ rises through zero with an ε₂ under 2, or under 5 if that zero is sharp. The strongest peak of energy loss can lie far higher. Over 8 eV ε₁ often grazes zero, so the plasmon can be many eV wide, and another zero could have counted. Its energy hasn't been tested against measurement.", "The remaining notes are on the crystal's structure and ground state.", "r²SCAN puts the magnetic metals Cr, Fe and Co too low in energy beside many of their compounds, so one that has been made can seem unstable, most of all where that element is among its competing phases.", "r²SCAN can give a metal moments that are too large, or that the real one lacks, and can choose the wrong order."], "structure": {"cell": {"a": 5.15, "c": 3.812}, "sites": [["Ca", "1a", 0, 0, 0], ["Fe", "3g", 0.5, 0, 0.5], ["Si", "2c", "1/3", "2/3", 0]], "relaxed_in": "r²SCAN", "starting_structure": "a calculated one from the Alexandria database"}, "values": {"unscreened_plasma_energy_of_free_electrons_eV": 2.33, "least_unscreened_plasma_energy_over_polarisations_eV": 2.19, "polarisation_of_plasmon_and_onset": "none, as they are those of the mean ε", "lowest_plasmon_eV": 17.2, "interband_onset_eV": null, "reflectance_percent": {"450 nm": 50, "550 nm": 47, "633 nm": 54, "650 nm": 54}, "permittivity_at_633_nm": {"ε1": -2.1, "ε2": 20}, "dip_in_reflectance": {"wavelength_nm": 530, "reflectance_percent": 46}, "interband_ε2": {"0.5 eV": 45, "0.75 eV": 41, "1 eV": 44, "1.25 eV": 44, "1.5 eV": 22, "2 eV": 19, "3 eV": 11, "5 eV": 6.5}, "plasmonic_quality_−ε1/ε2_at_633_nm": 0.11, "colour_CIELAB": {"L*": 76, "a*": 5, "b*": 0, "C*": 5}, "sunlight_absorbed_by_an_opaque_piece_percent": 44, "daylight_through_a_10_nm_film_percent": 28, "width_of_hyperbolic_range_eV": 0.0, "absorption_of_a_small_sphere_in_water_um2_per_um3": {"400 to 700 nm": 18, "700 to 1350 nm": 5.1}, "mean_interband_ε2_from_800_to_2500_nm": 40}, "ground_state": {"method": "r²SCAN", "program": "dft", "energy_above_hull_meV_per_atom": 96, "magnetic_order": "antiferromagnetic"}, "notes_on_the_results": {"notes": ["The free electrons' plasma energy is 2.33 eV (2.4 across c and 2.2 along c). The mean ε₁ first rises through zero at 0.35 eV, but with an ε₂ of 54 that is too damped to count as a plasmon. The lowest zero that is sharp, or has little loss, is the plasmon at 17.20 eV.", "The mean ε₂ of the transitions between bands is already over 1 at 0.3 eV, the lowest energy that is looked at, so no onset is given. A clear window, in which it stays under 1 just above the plasmon, is looked for only where the plasmon lies under 5 eV.", "At 633 nm, by axis, ε is −0.77 + 15i across c and −4.9 + 30i along c. Depending on the polarisation, it reflects 50% across c and 63% along c, a contrast of 13 points.", "The absorption of a small sphere of it in water has no strong, clear peak between 0.5 and 5 eV, but rises to 58 μm² per μm³ by 5 eV. The sphere's plasmon needs ε₁ near −3.5 and a small ε₂.", "From 4.48 eV to 5.84 eV, ε₁ is negative for one polarisation and positive for another, and that is the widest of several such stretches. But to count as hyperbolic it has to be larger in size than ε₂ in both, and no such range is 0.05 eV wide. Within that stretch it comes nearest at 5.36 eV, where ε is 2.0 + 6.1i across c and −1.5 + 7.0i along c.", "The remaining notes are on the crystal's structure and ground state.", "Another structure of this formula, one from Alexandria in space group P6_3/mmc, lies 80 meV per atom below the crystal."]}, "run_times": {"this_property": ["r²SCAN single point with independent-particle optics (12 atoms, 700 k-points, 161 bands, k·p interpolation between the k-points, spin-polarised): 59 s on 16 vCPUs (Intel Xeon)."]}}